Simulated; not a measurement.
{"material": "amorphous SiO₂/largely crystalline HfO₂ with an oxide layer of 75% Tb and 25% Mg", "family": "dipole layers between amorphous silica and largely crystalline hafnia", "design": {"dopant": "Tb", "codopant": "Mg", "share": 25}, "added_cations_1e14_per_cm2": {"Mg": 1.81, "Tb": 5.44}, "method": "Learned potentials made this structure. NEP89 quenched the two films, and PET-MAD relaxed them, and then, with every mass set to 25 u, melted the middle of the stack at 5000 K, held it at 3200 K for 4.5 ps, cooled it to 1400 K in 9 ps and then to 100 K, and relaxed it. r²SCAN in our DFT code at 500 eV (PAW, Γ point, dipole correction) then relaxed it for up to 12 steps, towards 0.12 eV/Å. Atoms tagged 0 stayed where the potentials put them, and those tagged 2 moved as one body. The undoped stacks' and crystalline oxides' values were calculated beforehand in our DFT code, with the same PAW files. A threshold shift is the vacuum step of a blank, which is the same stack with a layer of HfO₂, less this stack's. The learned potential is poor for open 4f shells, so it melted Y in place of Tb, and only the DFT relaxation tells the two apart. There Tb is trivalent, with its 4f electrons held in the core, so their levels are left out of the gap.", "check_against_measurements": "This method missed its check: for six elements, differences between mean shifts were 0.32 V off, where 0.25 was allowed and predicting no change gives 0.44. That supports a large change's direction, and not its size. The other quantities are unchecked. No measured shift was compared for Tb.", "limits": "There is no silicon channel, gate metal or fixed charge, and the layer was put at the interface by hand. The potentials have no explicit long-range electrostatics. PET-MAD's energies favour large dipoles more than r²SCAN's do, so it probably exaggerates differences between layers. The slab's free faces can set its gap. The melt's height is fixed by an assumed volume for each oxide, which the added thickness mostly repeats.", "note": "This is one small glass. Its step scatters from glass to glass by 0.6 to 1.2 V, depending on the layer, so only the mean of many is a prediction. A state's shares are as our DFT code divides it among the atoms, and another division would give other shares.", "caution": "Some of these results are doubtful; see the notes after them.", "zero_of_the_shifts": "The blank only adds HfO₂ to HfO₂, which should shift nothing, yet its vacuum step lies 0.26 ± 0.05 V from that of the stack with no layer, for an unknown cause. So the zero of these shifts is unsure by about that much, and those from the blank were mostly more negative than the measured ones.", "threshold_shift_of_all_cells_V": {"mean": -0.389, "standard_error": 0.071, "cells": 128, "mean_from_the_stack_with_no_layer": -0.124}, "r2SCAN": {"vacuum_step_hafnia_less_silica_eV": -1.455, "slab_gap_eV": 3.925, "highest_filled_state_shares": {"O": 0.92, "Si": 0.07, "Hf": 0.0, "Tb": 0.0, "Mg": 0.0}, "lowest_empty_state_shares": {"O": 0.4, "Si": 0.0, "Hf": 0.6, "Tb": 0.0, "Mg": 0.0}, "threshold_shift_V": -0.24, "largest_force_left_eV_per_angstrom": 0.082, "dopants": {"Mg": {"effective_coordination_number": 4.67, "oxygen_bond_angstrom": 2.094, "share_of_its_oxygens_on_Si": 0.5, "share_of_its_oxygens_on_Hf": 0.62}, "Tb": {"effective_coordination_number": 5.18, "oxygen_bond_angstrom": 2.263, "share_of_its_oxygens_on_Si": 0.5, "share_of_its_oxygens_on_Hf": 0.54}}, "Si_O_Si_bridges": 40, "oxygens_on_one_Si": 15, "O_O_bonds": 0}, "structure_from_the_learned_potentials": {"cell_angstrom": [10.5, 10.5, 29.0], "elements": "O O O O O Si Si O O O O O O O Si O O Si O O O Si Si Si Si O O Si O O O Si O Si O O O O O O O Si O O O Si O Si O O Si Si O O Si O Si O O Si Si O O O Si O Si O O Si O Si O O O O Hf Hf O Hf Hf O O O O O O O O Hf O O Hf Hf O Hf O Hf Hf O O O Hf O Hf Hf O Hf O Hf O O O O Hf O Hf Hf O Hf O Hf O Hf O O O O O O O O O O O O O O O Hf Hf Hf O O O O O O O Tb Tb Mg O Tb Tb Mg Tb Tb O O O O O", "tags": "0001000011000001111000010111010011111001001001101011111011010011100111102112122122111112222121222111112112221121221212221112111222121122212121121111111111111111111", "positions_angstrom": [[8.595, 2.858, 5.263], [7.49, 2.323, 7.574], [4.572, 2.184, 7.858], [2.625, 6.711, 14.776], [8.938, 7.068, 8.515], [7.246, 3.088, 6.164], [4.482, 1.883, 6.269], [7.182, 4.684, 6.447], [4.729, 5.663, 13.776], [4.57, 2.0, 10.508], [0.291, 10.341, 7.928], [3.583, 8.041, 5.812], [9.866, 8.601, 6.222], [5.073, 6.066, 6.376], [10.054, 2.414, 5.866], [7.653, 5.55, 10.732], [2.496, 6.451, 12.125], [4.615, 3.08, 9.312], [2.176, 9.62, 14.718], [5.875, 2.416, 5.585], [7.478, 7.368, 6.413], [3.532, 6.531, 6.416], [8.811, 2.454, 8.496], [4.591, 9.308, 12.125], [6.568, 6.095, 6.95], [8.708, 3.651, 9.546], [2.766, 3.991, 14.85], [3.569, 10.383, 14.688], [2.935, 6.519, 7.936], [3.616, 4.406, 9.523], [10.207, 0.818, 5.528], [3.209, 9.513, 6.399], [2.018, 0.449, 9.978], [9.329, 8.411, 11.265], [0.506, 2.982, 16.218], [4.113, 9.294, 10.559], [8.952, 1.121, 9.41], [2.65, 5.409, 5.602], [6.499, 6.269, 8.571], [7.209, 3.22, 11.827], [4.184, 0.282, 6.024], [2.167, 3.931, 6.143], [1.261, 5.696, 9.984], [8.343, 9.506, 8.04], [10.048, 2.59, 7.476], [7.73, 6.694, 9.582], [4.082, 0.053, 13.056], [9.527, 10.202, 8.938], [6.111, 3.749, 9.434], [0.786, 3.398, 5.439], [3.5, 6.644, 13.38], [3.853, 2.782, 14.951], [10.035, 9.374, 10.205], [4.286, 7.998, 12.952], [1.001, 6.025, 11.592], [2.064, 4.099, 7.777], [3.058, 9.968, 9.493], [2.972, 1.406, 15.053], [1.741, 9.798, 5.804], [7.368, 3.968, 10.43], [8.673, 8.107, 7.246], [3.147, 9.31, 8.001], [10.393, 7.251, 11.62], [6.225, 9.553, 12.164], [7.422, 9.319, 13.303], [3.262, 2.797, 5.738], [2.335, 5.307, 8.848], [7.891, 7.943, 10.626], [7.426, 7.973, 14.229], [7.887, 0.809, 15.505], [7.265, 0.309, 14.042], [0.245, 10.005, 6.338], [3.838, 2.73, 23.67], [5.013, 1.032, 18.11], [2.378, 9.737, 19.754], [1.396, 2.729, 23.73], [8.774, 0.966, 19.67], [2.546, 4.479, 23.305], [9.046, 7.978, 21.716], [0.842, 9.786, 18.384], [10.457, 6.228, 22.206], [9.087, 9.734, 23.666], [4.648, 3.169, 16.32], [4.937, 6.277, 20.092], [10.004, 7.992, 18.306], [7.614, 9.856, 19.393], [4.815, 4.672, 18.183], [9.086, 2.733, 23.669], [6.645, 2.731, 23.723], [2.545, 0.979, 23.304], [6.326, 0.981, 21.905], [4.747, 7.669, 17.943], [7.792, 4.48, 23.297], [3.459, 4.562, 19.671], [1.396, 9.727, 23.729], [10.459, 2.73, 22.2], [9.048, 0.987, 21.712], [0.968, 2.755, 18.318], [3.597, 0.936, 19.558], [9.974, 4.382, 18.011], [2.035, 0.982, 17.934], [0.32, 6.59, 16.21], [2.545, 7.978, 23.306], [2.04, 8.001, 17.886], [0.844, 6.273, 18.338], [5.207, 6.231, 22.196], [6.321, 4.481, 21.906], [7.792, 7.98, 23.298], [7.472, 7.773, 17.81], [8.944, 3.321, 16.426], [3.798, 0.981, 21.718], [10.135, 9.77, 20.084], [6.645, 6.231, 23.722], [3.838, 9.733, 23.676], [8.565, 8.076, 19.654], [3.797, 7.985, 21.719], [3.555, 8.001, 19.577], [7.795, 0.981, 23.296], [1.074, 0.98, 21.914], [10.461, 9.728, 22.199], [7.628, 6.2, 19.818], [8.72, 4.432, 19.615], [4.932, 2.811, 19.981], [5.208, 2.73, 22.197], [7.43, 4.414, 17.844], [8.783, 4.655, 15.054], [10.177, 6.054, 20.019], [1.072, 4.481, 21.919], [1.398, 6.228, 23.737], [3.841, 6.231, 23.673], [10.176, 2.808, 20.067], [6.646, 9.732, 23.724], [2.351, 6.303, 19.806], [4.858, 9.666, 19.99], [9.043, 4.487, 21.714], [3.794, 4.485, 21.716], [9.087, 6.23, 23.678], [7.586, 2.538, 19.39], [1.074, 7.975, 21.917], [6.234, 6.213, 18.289], [5.207, 9.732, 22.2], [5.885, 2.861, 18.053], [10.006, 1.144, 18.109], [6.323, 7.982, 21.907], [7.213, 2.056, 16.394], [2.114, 4.637, 17.907], [0.478, 4.945, 12.642], [0.253, 9.565, 16.399], [7.804, 9.993, 16.413], [3.961, 5.363, 16.155], [5.889, 9.567, 17.571], [0.84, 0.872, 15.623], [8.877, 9.282, 12.572], [5.768, 1.692, 12.226], [9.054, 8.152, 16.276], [1.685, 8.142, 15.837], [0.758, 4.882, 14.765], [6.85, 5.751, 14.243], [4.939, 2.727, 13.798], [9.323, 1.487, 15.245], [2.432, 2.761, 19.736], [4.746, 9.905, 15.654], [6.066, 5.98, 16.157]]}, "structure_after_r2SCAN": {"cell_angstrom": [10.5, 10.5, 29.0], "elements": "O O O O O Si Si O O O O O O O Si O O Si O O O Si Si Si Si O O Si O O O Si O Si O O O O O O O Si O O O Si O Si O O Si Si O O Si O Si O O Si Si O O O Si O Si O O Si O Si O O O O Hf Hf O Hf Hf O O O O O O O O Hf O O Hf Hf O Hf O Hf Hf O O O Hf O Hf Hf O Hf O Hf O O O O Hf O Hf Hf O Hf O Hf O Hf O O O O O O O O O O O O O O O Hf Hf Hf O O O O O O O Tb Tb Mg O Tb Tb Mg Tb Tb O O O O O", "tags": "0001000011000001111000010111010011111001001001101011111011010011100111102112122122111112222121222111112112221121221212221112111222121122212121121111111111111111111", "positions_angstrom": [[8.595, 2.858, 5.263], [7.49, 2.323, 7.574], [4.572, 2.184, 7.858], [2.366, 6.557, 14.481], [8.938, 7.068, 8.515], [7.246, 3.088, 6.164], [4.482, 1.883, 6.269], [7.182, 4.684, 6.447], [4.419, 5.426, 13.434], [4.479, 1.948, 10.428], [0.291, 10.341, 7.928], [3.583, 8.041, 5.812], [9.866, 8.601, 6.222], [5.073, 6.066, 6.376], [10.054, 2.414, 5.866], [7.623, 5.573, 10.733], [2.318, 6.454, 11.842], [4.564, 3.078, 9.296], [1.88, 9.382, 14.239], [5.875, 2.416, 5.585], [7.478, 7.368, 6.413], [3.532, 6.531, 6.416], [8.811, 2.454, 8.496], [4.442, 9.152, 11.964], [6.568, 6.095, 6.95], [8.641, 3.613, 9.595], [2.436, 3.804, 14.497], [3.228, 10.204, 14.362], [2.935, 6.519, 7.936], [3.585, 4.419, 9.553], [10.207, 0.818, 5.528], [3.209, 9.513, 6.399], [1.955, 0.483, 9.96], [9.249, 8.425, 11.222], [0.149, 2.817, 15.862], [3.931, 9.118, 10.436], [8.946, 1.119, 9.404], [2.65, 5.409, 5.602], [6.499, 6.269, 8.571], [7.012, 3.362, 11.904], [4.184, 0.282, 6.024], [2.167, 3.931, 6.143], [1.099, 5.692, 9.795], [8.343, 9.506, 8.04], [10.048, 2.59, 7.476], [7.719, 6.698, 9.563], [3.912, -0.077, 12.82], [9.527, 10.202, 8.938], [6.059, 3.748, 9.448], [0.786, 3.398, 5.439], [3.286, 6.524, 13.122], [3.471, 2.576, 14.665], [10.019, 9.386, 10.214], [4.188, 7.846, 12.82], [0.824, 5.982, 11.391], [2.064, 4.099, 7.777], [2.945, 9.958, 9.463], [2.573, 1.208, 14.708], [1.741, 9.798, 5.804], [7.299, 3.989, 10.454], [8.673, 8.107, 7.246], [3.147, 9.31, 8.001], [10.249, 7.221, 11.56], [6.064, 9.394, 11.895], [7.194, 9.173, 13.073], [3.262, 2.797, 5.738], [2.335, 5.307, 8.848], [7.821, 7.982, 10.551], [7.182, 7.787, 13.917], [7.551, 0.663, 15.245], [6.911, 0.147, 13.802], [0.245, 10.005, 6.338], [3.398, 2.581, 23.272], [4.652, 0.868, 17.778], [1.976, 9.584, 19.37], [0.956, 2.58, 23.332], [8.374, 0.793, 19.277], [2.105, 4.33, 22.907], [8.606, 7.829, 21.318], [0.463, 9.638, 17.992], [10.017, 6.079, 21.808], [8.646, 9.585, 23.268], [4.206, 2.938, 16.063], [4.523, 6.135, 19.701], [9.649, 7.856, 17.908], [7.228, 9.676, 19.024], [4.487, 4.512, 17.834], [8.646, 2.584, 23.27], [6.204, 2.582, 23.325], [2.104, 0.83, 22.906], [5.885, 0.832, 21.507], [4.375, 7.455, 17.524], [7.351, 4.331, 22.899], [3.076, 4.42, 19.27], [0.956, 9.578, 23.331], [10.019, 2.581, 21.802], [8.608, 0.838, 21.314], [0.587, 2.6, 17.945], [3.186, 0.785, 19.159], [9.618, 4.248, 17.631], [1.666, 0.836, 17.556], [-0.004, 6.452, 15.838], [2.105, 7.828, 22.908], [1.682, 7.859, 17.512], [0.478, 6.132, 17.956], [4.767, 6.082, 21.798], [5.881, 4.332, 21.508], [7.352, 7.831, 22.9], [7.128, 7.596, 17.424], [8.578, 3.188, 16.071], [3.358, 0.832, 21.32], [9.736, 9.621, 19.688], [6.205, 6.082, 23.324], [3.398, 9.584, 23.278], [8.202, 7.894, 19.255], [3.356, 7.836, 21.321], [3.166, 7.834, 19.166], [7.354, 0.832, 22.898], [0.633, 0.831, 21.516], [10.02, 9.579, 21.801], [7.227, 6.03, 19.439], [8.336, 4.274, 19.226], [4.52, 2.662, 19.607], [4.767, 2.581, 21.799], [7.091, 4.233, 17.471], [8.483, 4.507, 14.695], [9.757, 5.942, 19.62], [0.631, 4.332, 21.521], [0.958, 6.079, 23.338], [3.401, 6.082, 23.274], [9.777, 2.659, 19.674], [6.206, 9.582, 23.326], [1.942, 6.154, 19.433], [4.456, 9.483, 19.57], [8.602, 4.338, 21.315], [3.354, 4.336, 21.318], [8.646, 6.081, 23.279], [7.197, 2.377, 19.046], [0.633, 7.826, 21.519], [5.887, 6.046, 17.886], [4.767, 9.583, 21.802], [5.506, 2.688, 17.716], [9.627, 0.988, 17.726], [5.883, 7.833, 21.509], [6.85, 1.908, 16.074], [1.76, 4.501, 17.517], [0.288, 4.841, 12.344], [-0.067, 9.423, 15.983], [7.497, 9.843, 16.133], [3.666, 5.194, 15.8], [5.526, 9.388, 17.256], [0.461, 0.744, 15.219], [8.73, 9.272, 12.518], [5.682, 1.588, 12.118], [8.717, 7.967, 15.866], [1.369, 7.996, 15.46], [0.441, 4.701, 14.471], [6.578, 5.509, 13.781], [4.645, 2.526, 13.599], [8.956, 1.356, 14.902], [2.039, 2.619, 19.35], [4.356, 9.75, 15.389], [5.799, 5.742, 15.752]]}, "notes_on_the_results": {"known_limit": "Where our DFT code holds a lanthanide's 4f shell in the core, it uses pslibrary's PAW files with an added f projector. That projector was set by agreement with VASP, so a repeat in VASP isn't wholly independent. "}, "run_times": ["melt and quench of 2 cells with the learned potential PET-MAD, 64 runs (163 atoms): 2,876 to 5,284 s each on 4 vCPUs (AMD EPYC, Intel Xeon).", "r²SCAN relaxation in our DFT code, 128 runs (163 atoms): 132 to 1,214 s each on 16 vCPUs (AMD EPYC, Intel Xeon).", "HSE06 single point in our DFT code, 4 runs (163 atoms): 536 to 1,090 s each on 16 vCPUs (AMD EPYC, Intel Xeon)."]}